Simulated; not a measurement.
{"formula": "NH4FeBP2O8(OH)", "space_group": "P2_1/c", "property": "magnetic ground state among collinear orders", "method": {"name": "r²SCAN+U (U = 2.5 eV on Fe)", "program": "dft", "known_error": "On oxides and halides with a U in our tests, it told rightly whether a magnet has a net moment or is an antiferromagnet in 158 of 184, missed measured ordered moments by 0.3 μB on average, and gave an order to 10 of 11 that really have none. Its competing phases and elements may have used any of our builds. Put on one zero, their energies agreed within 0.13 meV per atom in nine of ten, but about one magnetic run in fifty ended in another state."}, "notes": ["The moments are spins alone, and a site's is that within a sphere whose radius is about 0.4 of its atom's shortest bond.", "A label such as O1 counts that element's sites, in the structure's order.", "In our tests on oxides, the gap in r²SCAN with a U missed measured ones by 0.5 eV on average, and was about as often too wide as too narrow."], "caution": "Some of these results are doubtful; see the notes after them.", "values": {"magnetic_order": "antiferromagnetic", "kind_of_order_is_decided_in_this_method": true, "net_moment_μB_per_formula_unit": 0.0, "site_moments_μB": {"Fe": [4.04, -4.04], "O1": [0.07, -0.07], "O2": [0.07, -0.07], "O3": [0.07, -0.07], "O6": [0.07, -0.07], "O7": [0.07, -0.07]}, "list_of_orders": [{"order": "the ground state's order (spins opposed in all of the Fe–Fe pairs at 5.12 Å, none at 5.16 Å and none at 5.92 Å)", "energy_meV_per_magnetic_atom": -12.7}, {"order": "spins opposed in all of the Fe–Fe pairs at 5.12 Å, none at 5.16 Å and all at 5.92 Å", "energy_meV_per_magnetic_atom": -12.4}, {"order": "spins opposed in none of the Fe–Fe pairs at 5.12 Å, all at 5.16 Å and all at 5.92 Å", "energy_meV_per_magnetic_atom": -9.9}, {"order": "spins opposed in none of the Fe–Fe pairs at 5.12 Å, all at 5.16 Å and none at 5.92 Å", "energy_meV_per_magnetic_atom": -9.7}, {"order": "parallel spins", "energy_meV_per_magnetic_atom": 0}]}, "structure": {"cell": {"a": 9.47, "b": 8.265, "c": 9.764, "beta": 103.13}, "sites": [["N", "4e", 0.1747, 0.0932, 0.0686], ["H", "4e", 0.1088, 0.1874, 0.0266], ["H", "4e", 0.1389, 0.0463, 0.1532], ["H", "4e", 0.1738, 0.005, -0.006], ["H", "4e", 0.2776, 0.1353, 0.1068], ["H", "4e", 0.3963, 0.0836, 0.5019], ["Fe", "4e", 0.2111, 0.6563, 0.934], ["B", "4e", 0.3323, 0.0661, 0.6902], ["P", "4e", 0.0772, 0.5572, 0.2053], ["P", "4e", 0.4207, 0.7442, 0.7229], ["O", "4e", 0.0732, 0.514, 0.8047], ["O", "4e", 0.0865, 0.6623, 0.0789], ["O", "4e", 0.1165, 0.6479, 0.3461], ["O", "4e", 0.1873, 0.0867, 0.7162], ["O", "4e", 0.3123, 0.0519, 0.5357], ["O", "4e", 0.3501, 0.632, 0.8109], ["O", "4e", 0.3638, 0.7186, 0.5666], ["O", "4e", 0.407, 0.5757, 0.2642], ["O", "4e", 0.4117, 0.2146, 0.7384]], "relaxed_in": "r²SCAN+U (U = 2.5 eV on Fe)", "starting_structure": "a measured one from the Crystallography Open Database"}, "ground_state": {"method": "r²SCAN+U", "program": "dft", "energy_above_hull_meV_per_atom": 0}, "notes_on_the_results": {"notes": ["By their coarse meshes of k-points, the list's energies can be several meV off.", "Spins are opposed in all of the Fe–Fe pairs at 5.12 Å and in none at 5.16 Å. The spins form (010) layers 1.6 to 2.6 Å apart, two up and two down.", "This is the lowest state found from 14 collinear starts. The list's distances and energies, per Fe, are from rougher runs with fewer k-points, on the structure relaxed from parallel spins. With the two compared states relaxed and with the full k-points, this state lies 12.8 meV per Fe below parallel spins. The list leaves out further states, from −8.1 up."]}}